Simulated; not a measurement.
{"formula": "GeSi3", "space_group": "P-4m2", "property": "a dopant's or impurity's charge states, levels and formation energy", "of": {"defect": "K on Si's site", "site": ["Si", "2g", 0, 0.5, 0.2549]}, "series": ["Guests on Si's site in GeSi3 (P-4m2)", "K on Si's site in different crystals"], "results": {"r²SCAN": {"method": {"name": "r²SCAN supercell at one k-point, searched from several starting structures in PBEsol, corrected for its size, and set against HSE06's band edges, with the energies of the states that are stable or nearly so from a larger supercell of 96 atoms at four k-points", "program": "VASP 6.6.1 for the supercells and the alignment of the band edges, and our DFT code for the host's permittivities, gap in HSE06 and competing phases, with our own scripts for the search, the relaxations and the size correction", "known_error": "As it's run here, against 16 measured levels of s and p elements on a site (12 in Si or Ge), this method was 0.09 eV off on average, or 7% of the gap (34% at worst), where guessing mid-gap is 31% off. That passed our mark. It gave no value for 2 more. For impurities of all sorts it missed our pass mark in Ge, since it lacked over a fifth of the levels and it often mistook the change from one guest to another: 29 levels were 24% of the gap off on average, and mostly too high. The tests of the method as it's run here weren't blind: the calculation, and our rules for which values count, were refined after results on those cases had been seen, though nothing was fitted to them. Formation energies were checked only for 8 interstitial 3d metals in Si, and were 0.43 eV (16%) from measured ones on average, and mostly too low.", "formation_energies": "They are VASP's, all raised by 0.01 eV, which is our DFT code's difference from it on single points at a charge of 0, each with its own elements. That is because VASP's PAW files here are lighter."}, "values": {"host_band_gap_in_HSE06_eV": 0.92, "stable_charges": [1, 0], "transition_levels": [{"charges": "+1/0", "above_valence_band_eV": 0.27, "below_conduction_band_eV": 0.65}], "formation_energy_with_fermi_level_at_valence_band_top_eV": {"+3": 5.2, "+2": 4.58, "+1": 4.46, "0": 4.73, "-1": 5.74, "-2": 6.61, "-3": 8.29}, "formation_energy_with_fermi_level_in_mid_gap_eV": 4.73, "growth_for_these_energies": {"favours_the_defect": "most", "chemical_potentials_from_elements_at_0_K_eV": {"K": -0.58, "Si": 0.0}, "in_equilibrium_with": ["the phases into which the crystal would decompose, in its place", "elemental Ge", "elemental Si", "solid KGe from the Materials Project"]}, "unpaired_electrons": {"+1": 2, "0": 1}, "capture_of_a_carrier": {"check_of_the_relaxation_energy": {"method": "r²SCAN in VASP, on its own structures, corrected for each cell's size", "in_the_first_supercell_at_one_k_point_eV": 0.12, "in_96_atoms_with_four_k_points_eV": 0.05, "note": "If the defect's level is nearly degenerate, those four can hide a real Jahn–Teller distortion, and that cell's value may itself be too low."}, "doubt": "In r²SCAN a larger supercell with four k-points makes the relaxation energy 58% lower. If the defect's level is nearly degenerate, those four can hide a real Jahn–Teller distortion, and that cell's value may itself be too low. Neither cell's value is known to be right. This capture's own is the first cell's, so it and the distance, Huang–Rhys factor, barrier and emission that go with it can't be trusted. The zero-phonon line doesn't depend on it.", "charge_before": 1, "captures": "electron", "zero_phonon_line_eV": 0.65, "relaxation_energy_eV": 0.12, "mean_phonon_energy_meV": 23, "huang_rhys_factor": null, "classical_barrier_to_nonradiative_capture_eV": null, "emission_peak_if_radiative_eV": null, "emission_width_at_300_K_eV": null}}, "bader_charges": {"method": "Bader's partition of r²SCAN's density in our DFT code, on VASP's structures and spins, in units of e. They are usually much smaller than formal charges.", "doubt": "For this defect, or for many in silicon, our DFT code warned of the partition, or left some electrons in basins without a nucleus. So all these charges may be far off.", "by_the_cell's_charge": {"+1": {"guest": 0.73, "atom_that_it_replaces": 0.17, "nearest_neighbours": [{"element": "Ge", "count": 2, "mean_charge": -0.37, "in_the_perfect_crystal": -0.37}, {"element": "Si", "count": 6, "mean_charge": 0.0, "in_the_perfect_crystal": 0.12}]}, "0": {"guest": 0.72, "atom_that_it_replaces": 0.17, "nearest_neighbours": [{"element": "Ge", "count": 4, "mean_charge": -0.38, "in_the_perfect_crystal": -0.37}, {"element": "Si", "count": 6, "mean_charge": 0.0, "in_the_perfect_crystal": 0.12}]}}}, "second_code": {"method": "Our DFT code repeated the stable states in r²SCAN as single points on VASP's structures and spins, with its own PAW files and its own energies of the elements. It then searched each for a lower electronic state, with the spin free and the atoms held. The structures, the band edges, any change in a larger supercell and any hydrogen-like estimate are taken from the first calculation, so those aren't checked.", "levels_above_valence_band": {"(+1/0)": {"VASP_eV": 0.27, "dft_eV": 0.27, "difference_as_percent_of_the_gap": 0.0}}, "formation_energy_from_the_elements_in_mid_gap": {"VASP_eV": 4.14, "dft_eV": 4.15, "difference_as_percent": 0.1}, "search_by_charge": {"+1": "It found no state more than 0.05 eV lower.", "0": "It found no state more than 0.05 eV lower."}}}, "HSE06": {"method": {"name": "HSE06 supercell at one k-point, with the atoms relaxed from where r²SCAN left them after a search in PBEsol, and corrected for its size, with r²SCAN's changes of energy in a larger supercell of 96 atoms at four k-points", "program": "Our DFT code, after the semilocal runs in VASP 6.6.1, with our own scripts for the search, the relaxations and the size correction", "known_error": "As it's run here, against 18 measured levels of s and p elements on a site (13 in Si or Ge), this method was 0.08 eV off on average, or 9% of the gap (36% at worst), and mostly too high, where guessing mid-gap is 32% off. That passed our mark. For impurities of all sorts it missed our pass mark in Ge, since it lacked over a fifth of the levels and it often mistook the change from one guest to another: 30 levels were 24% of the gap off on average, and mostly too high. The tests of the method as it's run here weren't blind: the calculation, and our rules for which values count, were refined after results on those cases had been seen, though nothing was fitted to them."}, "values": {"host_band_gap_eV": 0.91, "stable_charges": null, "transition_levels": [{"charges": "+2/+1", "above_valence_band_eV": null, "below_conduction_band_eV": null}, {"charges": "+1/0", "above_valence_band_eV": 0.19, "below_conduction_band_eV": 0.72}, {"charges": "0/-2", "above_valence_band_eV": 0.89, "below_conduction_band_eV": 0.02}], "capture_of_a_carrier": {"check_of_the_relaxation_energy": {"method": "r²SCAN in VASP, on its own structures, corrected for each cell's size", "in_the_first_supercell_at_one_k_point_eV": 0.12, "in_96_atoms_with_four_k_points_eV": 0.05, "note": "If the defect's level is nearly degenerate, those four can hide a real Jahn–Teller distortion, and that cell's value may itself be too low."}, "doubt": "In r²SCAN a larger supercell with four k-points makes the relaxation energy 58% lower. If the defect's level is nearly degenerate, those four can hide a real Jahn–Teller distortion, and that cell's value may itself be too low. Neither cell's value is known to be right. This capture's own is the first cell's, so it and the distance, Huang–Rhys factor, barrier and emission that go with it can't be trusted. The zero-phonon line doesn't depend on it.", "charge_before": 1, "captures": "electron", "zero_phonon_line_eV": 0.72, "relaxation_energy_eV": 0.16, "mean_phonon_energy_meV": 26, "huang_rhys_factor": null, "classical_barrier_to_nonradiative_capture_eV": null, "emission_peak_if_radiative_eV": null, "emission_width_at_300_K_eV": null}}}, "DD-RSH-CAM": {"method": {"name": "DD-RSH-CAM supercell at one k-point, with the atoms relaxed from where r²SCAN left them after a search in PBEsol, and corrected for its size, with r²SCAN's changes of energy in a larger supercell of 96 atoms at four k-points", "program": "Our DFT code, after the semilocal runs in VASP 6.6.1, with our own scripts for the search, the relaxations and the size correction", "known_error": "As it's run here, against 16 measured levels of s and p elements on a site (13 in Si or Ge), this method was 0.10 eV off on average, or 10% of the gap (42% at worst), and mostly too high, where guessing mid-gap is 31% off. That passed our mark. It gave no value for 2 more. For impurities of all sorts it missed our pass mark in Ge, since it lacked over a fifth of the levels and it often mistook the change from one guest to another: 30 levels were 23% of the gap off on average, and mostly too high. The tests of the method as it's run here weren't blind: the calculation, and our rules for which values count, were refined after results on those cases had been seen, though nothing was fitted to them."}, "values": {"host_band_gap_eV": 0.86, "stable_charges": [1, 0, -2], "further_charges_may_be_stable": true, "transition_levels": [{"charges": "+1/0", "above_valence_band_eV": 0.1, "below_conduction_band_eV": 0.76}, {"charges": "0/-2", "above_valence_band_eV": 0.86, "below_conduction_band_eV": 0.01}]}}}, "agreement": "The functionals r²SCAN and DD-RSH-CAM agree that this defect can turn positive (a donor level), but not on whether it can also turn negative (an acceptor level): in r²SCAN it is stable at a charge of +1 and 0; in DD-RSH-CAM at +1, 0 and −2. A level counts here however deep it is, and needn't dope the crystal. Further charges may be stable in DD-RSH-CAM. The defect has no settled list of charges in HSE06. Of the levels that can be compared, (+1/0) differs most: r²SCAN, HSE06 and DD-RSH-CAM put it 29%, 21% and 12% of the way up their gaps, and differ by 17% of the gap. Levels that aren't settled in HSE06 are left out of this comparison, and may differ more. These results aren't independent: the hybrids start from r²SCAN's structures and spins, or from each other's, and try no other charge, and r²SCAN takes HSE06's band edges.", "formation_energy_from_the_elements_in_mid_gap": {"about": "The guest comes from its element at 0 K, and any atom that it replaces returns to its own, so no compound limits their chemical potentials. The Fermi level is in the middle of HSE06's gap, and each method has its own lowest charge there. The elements have r²SCAN's structures and magnetic orders in each method, but for weak moments and moves worth under 0.05 eV, and any change that r²SCAN found in a larger supercell is added in each. Unless it's noted otherwise, the r²SCAN and rev-vdW-DF2 values are VASP's, shifted by our DFT code's difference from it on single points in r²SCAN. The HSE06 value comes from the same code and supercells as its levels, with no dispersion forces. The rev-vdW-DF2 value comes from single points in VASP on r²SCAN's structures and spins, at each charge within 0.5 eV of the lowest in r²SCAN. HSE06's and rev-vdW-DF2's formation energies haven't been checked against measurements.", "r²SCAN": {"program": "VASP, shifted towards our DFT code", "charge": 0, "energy_eV": 4.15}, "HSE06": {"no_value": "It isn't settled in this method."}, "rev-vdW-DF2": {"program": "VASP, shifted towards our DFT code", "charge": 0, "energy_eV": 3.61}, "agreement": {"on_the_sign": "they agree", "spread_eV": 0.54, "spread_as_percent_of_the_mean_size": 14}}, "explaining_quantities": {"about": "These are for the first supercell, and the charges that came out stable, except those whose energy is only an estimate. Each functional relaxes from the last one's structure, and stops once it's predicted to gain under 8 meV more (16 in r²SCAN, after its first step), so distances may be a few hundredths of an Å off its own minimum, or still the last one's. One k-point can split bonds that should be equal, by as much as 6% for a soft centre in a narrow gap, and so a splitting of that size doesn't show a real distortion. A guest's move off its site may be false too. Orbitals are Kohn–Sham ones at the supercell's one k-point, which misses the band edges, and count from that functional's own valence-band top with no correction for the cell's charge, so they aren't transition levels. The nearest atoms needn't all be bonded.", "host_band_edges_on_r²SCAN's_structure_with_the_mean_potentials_aligned": {"r²SCAN": {"valence_band_top_eV": 0.0, "conduction_band_bottom_eV": 0.57}, "HSE06": {"valence_band_top_eV": -0.23, "conduction_band_bottom_eV": 0.69}}, "host_static_permittivity_in_r²SCAN_principal_values": [12.4, 12.4, 12.4], "r²SCAN": {"moments_and_shares": "within VASP's atomic spheres", "nearest_atoms_of_the_replaced_atom_Å": {"Si": [2.36, 2.36], "Ge": [2.39, 2.39]}, "by_charge": {"+1": {"nearest_atoms_Å": {"Si": [2.93, 2.94, 3.31, 3.33, 3.33, 3.37], "Ge": [3.15, 3.16, 3.6, 3.65]}, "guest_off_its_site_Å": 1.06, "largest_move_of_a_host_atom_Å": 1.09, "the_cell's_moment_μB": 2, "moment_on_the_guest_μB": 0.06, "highest_filled_orbital": {"eV": 0.02, "percent_on_the_guest": 4}, "lowest_empty_orbital": {"eV": 0.56, "percent_on_the_guest": 3}}, "0": {"nearest_atoms_Å": {"Si": [2.99, 3.03, 3.2, 3.21, 3.4, 3.45], "Ge": [3.15, 3.17, 3.57, 3.63]}, "guest_off_its_site_Å": 1.14, "largest_move_of_a_host_atom_Å": 1.4, "the_cell's_moment_μB": 1, "moment_on_the_guest_μB": 0.03, "highest_filled_orbital": {"eV": 0.22, "percent_on_the_guest": 4}, "lowest_empty_orbital": {"eV": 0.59, "percent_on_the_guest": 2}}}}, "HSE06": {"moments_and_shares": "Hirshfeld's and Voronoi's, in our DFT code", "nearest_atoms_of_the_replaced_atom_Å": {"Si": [2.36, 2.36], "Ge": [2.39, 2.39]}, "by_charge": {"+2": {"is_settled": false, "nearest_atoms_Å": {"Si": [2.93, 2.98, 3.4, 3.42, 3.54, 3.58], "Ge": [3.15, 3.17]}, "guest_off_its_site_Å": 0.73, "largest_move_of_a_host_atom_Å": 1.06, "the_cell's_moment_μB": 1, "moment_on_the_guest_μB": 0.05, "highest_filled_orbital": {"eV": -0.04, "percent_on_the_guest": 4}, "lowest_empty_orbital": {"eV": 0.56, "percent_on_the_guest": 4}}, "+1": {"is_settled": false, "nearest_atoms_Å": {"Si": [2.93, 2.94, 3.32, 3.34, 3.34, 3.37], "Ge": [3.17, 3.18, 3.61, 3.66]}, "guest_off_its_site_Å": 1.05, "largest_move_of_a_host_atom_Å": 1.09, "the_cell's_moment_μB": 2, "moment_on_the_guest_μB": 0.08, "highest_filled_orbital": {"eV": 0.07, "percent_on_the_guest": 3}, "lowest_empty_orbital": {"eV": 0.9, "percent_on_the_guest": 3}}, "0": {"is_settled": false, "nearest_atoms_Å": {"Si": [2.99, 3.02, 3.2, 3.21, 3.41, 3.46], "Ge": [3.15, 3.18, 3.58, 3.64]}, "guest_off_its_site_Å": 1.13, "largest_move_of_a_host_atom_Å": 1.4, "the_cell's_moment_μB": 1, "moment_on_the_guest_μB": 0.05, "highest_filled_orbital": {"eV": 0.27, "percent_on_the_guest": 3}, "lowest_empty_orbital": {"eV": 0.94, "percent_on_the_guest": 3}}, "-2": {"is_settled": false, "nearest_atoms_Å": {"Ge": [3.1, 3.12, 3.61, 3.62], "Si": [3.1, 3.11, 3.28, 3.29, 3.31, 3.32, 3.83, 3.85]}, "guest_off_its_site_Å": 1.11, "largest_move_of_a_host_atom_Å": 1.3, "the_cell's_moment_μB": 1, "moment_on_the_guest_μB": 0.04, "highest_filled_orbital": {"eV": 0.44, "percent_on_the_guest": 3}, "lowest_empty_orbital": {"eV": 1.16, "percent_on_the_guest": 3}}}}, "DD-RSH-CAM": {"moments_and_shares": "Hirshfeld's and Voronoi's, in our DFT code", "nearest_atoms_of_the_replaced_atom_Å": {"Si": [2.36, 2.36], "Ge": [2.39, 2.39]}, "by_charge": {"+2": {"is_settled": false, "nearest_atoms_Å": {"Si": [2.93, 2.98, 3.39, 3.41, 3.53, 3.57], "Ge": [3.15, 3.16]}, "guest_off_its_site_Å": 0.74, "largest_move_of_a_host_atom_Å": 1.07, "the_cell's_moment_μB": 1, "moment_on_the_guest_μB": 0.04, "highest_filled_orbital": {"eV": -0.07, "percent_on_the_guest": 4}, "lowest_empty_orbital": {"eV": 0.59, "percent_on_the_guest": 4}}, "+1": {"nearest_atoms_Å": {"Si": [2.94, 2.95, 3.31, 3.33, 3.33, 3.36], "Ge": [3.16, 3.17, 3.61, 3.65]}, "guest_off_its_site_Å": 1.06, "largest_move_of_a_host_atom_Å": 1.1, "the_cell's_moment_μB": 2, "moment_on_the_guest_μB": 0.08, "highest_filled_orbital": {"eV": 0.06, "percent_on_the_guest": 3}, "lowest_empty_orbital": {"eV": 0.87, "percent_on_the_guest": 3}}, "0": {"nearest_atoms_Å": {"Si": [3.0, 3.02, 3.2, 3.2, 3.4, 3.45], "Ge": [3.15, 3.18, 3.57, 3.63]}, "guest_off_its_site_Å": 1.14, "largest_move_of_a_host_atom_Å": 1.41, "the_cell's_moment_μB": 1, "moment_on_the_guest_μB": 0.04, "highest_filled_orbital": {"eV": 0.2, "percent_on_the_guest": 3}, "lowest_empty_orbital": {"eV": 0.94, "percent_on_the_guest": 3}}, "-2": {"nearest_atoms_Å": {"Ge": [3.09, 3.12, 3.6, 3.62], "Si": [3.1, 3.11, 3.27, 3.28, 3.3, 3.31, 3.83, 3.85]}, "guest_off_its_site_Å": 1.12, "largest_move_of_a_host_atom_Å": 1.31, "the_cell's_moment_μB": 1, "moment_on_the_guest_μB": 0.04, "highest_filled_orbital": {"eV": 0.42, "percent_on_the_guest": 3}, "lowest_empty_orbital": {"eV": 1.14, "percent_on_the_guest": 3}}}}}, "structure": {"host": {"relaxed_in": "r²SCAN", "relaxed_by": "our DFT code", "cell": {"a": 3.886, "c": 5.493}, "sites": [["Ge", "1a", 0, 0, 0], ["Si", "1c", 0.5, 0.5, 0.5], ["Si", "2g", 0, 0.5, 0.2549]], "starting_structure": "an ordered model of a disordered alloy, made by putting other elements into a structure from the Materials Project or the Crystallography Open Database and relaxing it with the learned potential PET-OMat"}, "defect_in_r²SCAN": {"supercell_vectors_Å": [[-3.886, -7.771, -5.493], [3.886, -7.771, 5.493], [-7.771, 3.886, 5.493]], "the_16_nearest_atoms_from_the_guest_by_charge_Å": {"+1": [["Si", 2.78, 0.05, 0.94], ["Si", -2.82, 0.02, 0.83], ["Ge", -0.03, 1.8, -2.59], ["Ge", -0.05, -1.79, -2.61], ["Si", 1.98, -1.99, 1.75], ["Si", -2.05, -1.99, 1.73], ["Si", 1.95, 2.06, 1.76], ["Si", -2.05, 2.03, 1.73], ["Ge", -0.03, -1.9, 3.06], ["Ge", -0.05, 1.96, 3.08], ["Si", 0.0, -3.66, -1.02], ["Si", -0.03, 3.69, -1.03], ["Si", 3.9, 0.07, -1.06], ["Si", -4.02, 0.01, -1.14], ["Si", 1.93, -3.82, 0.3], ["Si", 1.91, 3.85, 0.27]], "0": [["Si", -2.9, 0.03, 0.72], ["Si", 2.83, 0.04, 1.09], ["Ge", -0.23, 1.69, -2.64], ["Ge", -0.25, -1.72, -2.65], ["Si", 1.82, -2.0, 1.72], ["Si", 1.78, 2.05, 1.71], ["Si", -2.21, -1.97, 1.67], ["Si", -2.23, 2.03, 1.69], ["Ge", -0.2, -1.91, 3.01], ["Ge", -0.22, 1.98, 3.03], ["Si", -0.18, -3.6, -1.06], ["Si", -0.21, 3.61, -1.06], ["Si", 3.66, 0.07, -1.09], ["Si", 1.75, -3.8, 0.27], ["Si", 1.72, 3.84, 0.24], ["Si", -4.21, 0.02, -1.18]]}}}, "notes": {"on all the methods": ["Charges from +3 to −3 were calculated, in a supercell of 48 atoms whose images lie 10.3 Å apart. There, at one mean-value k-point, away from Γ, VASP relaxed 132 defect structures with PBEsol, and then, with r²SCAN, the best at each charge that the defect held. A relaxation stops, often at its first step in the second functional, once it is predicted to gain under 4 meV more in the first or 8 meV in the second (16 after its first step), and that gain is counted. One that runs out of steps may have up to 50 meV left. The size correction (after Kumagai and Oba) uses a static permittivity of 12.4. Of the structures in PBEsol, 60 began from random distortions on the reported site, at charges of +2, +1, 0, −1 and −2. Where PBEsol left other forms near the best there, the lowest few were relaxed in r²SCAN too. Next, nine in PBEsol began from the best structure of a nearby charge. Of the forms from PBEsol, the best with the guest on its site was also relaxed in r²SCAN, however high it lay, at +2. That stage lowered the first supercell's own state by 0.15 eV at −1. Since the first supercell's size can decide between close structures, seven more of them, at charges of +2, +1, 0 and −2, were relaxed in r²SCAN in a larger one too. No clearly lower state came of that. Each of two sites of Si had its own search through the charges. The numbers here are for the site Si2, on which the defect costs least in r²SCAN, to within 0.05 eV, at a charge of 0.", "The levels on the other site are only for information, and are from r²SCAN's energies in the first supercell, counted from HSE06's valence-band top. On Si1 it costs 0.57 eV more in mid-gap, and has (+1/0) at 0.46 eV; (0/−1) at 0.82 eV.", "Only the nearest neighbours are listed, so longer bonds may be left out.", "An element's sites are numbered in the order in which the structure lists them.", "Every value leaves out spin–orbit coupling, which in r²SCAN narrows the host's gap by 0.04 eV (7%).", "The host was relaxed with its symmetry kept. On a coarser k-mesh that both codes took, VASP's gap with the supercell's PAW files differs from our DFT code's in HSE06 by +0.010 eV (+1.1%), and in DD-RSH-CAM by +0.031 eV (+3.5%).", "DD-RSH-CAM's share of exact exchange comes from the electronic permittivity in r²SCAN, and wasn't made self-consistent. Fitted to the screening in the random-phase approximation on r²SCAN's bands, its inverse range is 1.23 Å⁻¹.", "The search can still miss a lower structure. In 91 settled defects of a random sample, twelve further random starting structures at each charge that they held lowered the least energy at some Fermi level by over 0.1 eV in 11, in r²SCAN's first supercell. The median of those falls was 0.4 eV (17% of the gap), and the largest 1.9 eV. Counting unstable charges too, 27 of 424 states fell by over 0.1 eV. This record's values include no such further random structures.", "At a charge of −1, the search's last stage replaced its earlier state, for a gain of under 0.5 eV. That earlier state could still be the lower in a larger supercell or a hybrid.", "To scale any error here, 0.1 eV is 11% of this crystal's gap in HSE06. The tests and other runs of ours that the methods' notes cite mostly used earlier builds of the programs."], "on r²SCAN": ["Aligned by the mean electrostatic potential, HSE06's valence-band top lies 0.23 eV below r²SCAN's, and its conduction-band bottom 0.12 eV above r²SCAN's, whose gap is 0.57 eV with the supercell's settings. Unless it is said below, a deep level stays put while those edges move, so its depth changes by that edge's shift.", "With r²SCAN, VASP also relaxed the states that are stable or nearly so in a larger supercell, of 96 atoms whose images lie 13.5 Å apart, and corrected them likewise. That changed their energies by +0.29 eV at +2, +0.41 eV at +1, +0.12 eV at 0, +0.38 eV at −1 and +0.04 eV at −2. In that cell they and the perfect crystal were last relaxed with four k-points in place of one, which by itself changed their energies by up to 0.24 eV, except that a state with a trapped or a widely spread carrier kept one, and takes that change from a state without it. The results include those changes, while the structures and the relaxation that follows a capture are the first cell's. Any other charge takes the change of the nearest one that was repeated. Counting from the valence-band top, the first cell alone gave (+1/0) at 0.57 eV; (0/−1) at 0.75 eV. A still larger cell might move (+1/0) and the formation energy by up to as much again, either way.", "Where one more hole or electron leaves the structure and the other spins much as they were, the number of such carriers that are taken to move with their band edge grows by at most one, and beyond the stable charges it doesn't fall. ", "No negative state was found to be stable in the gap (though the crossing (0/−2) lies only 0.02 eV inside the conduction band).", "At a charge of 0, with one unpaired electron and 48% of the atoms' spin on one Si, it has 6 Si at 2.99 to 3.45 Å and 4 Ge at 3.15 to 3.63 Å, where Si had 2 Si at 2.36 Å and 2 Ge at 2.39 Å, and lies 1.1 Å off the site, and one Si atom has moved 1.4 Å away from the defect's site. At a charge of +1, with two unpaired electrons and 52% of the atoms' spin on two Si, it has 6 Si at 2.93 to 3.37 Å and 2 Ge at 3.16 Å, where Si had 2 Si at 2.36 Å and 2 Ge at 2.39 Å, and lies 1.1 Å off the site, and 2 Si atoms have moved 1.0 to 1.1 Å away from the defect's site.", "At a charge of −1 it or the atoms near it can rearrange, but the best such structure that was found misses being stable by 0.09 eV where it comes nearest: it has 3 Ge at 2.92 to 3.55 Å and 6 Si at 2.95 to 3.42 Å, where Si had 2 Si at 2.36 Å and 2 Ge at 2.39 Å, and lies 1.1 Å off the site, and one Si atom has moved 1.2 Å away from the defect's site.", "These energies put the crystal 8 meV per atom above its competing phases of other formulas, which is within the functional's error, so it is taken as level with them, which narrows the chemical potentials' range or fixes them.", "At a charge of +1 the defect can capture an electron from the conduction-band bottom, which frees 0.65 eV. The atoms then move, by 2.7 amu^½ Å in mass-weighted distance, and give 0.12 eV to phonons. By the forces that set off that motion, the phonons' mean energy is 23 meV. Any error in HSE06's gap passes into these energies. In our tests of an earlier version of this method in GaN, emission peaks were 0.15 to 0.9 eV too low, or 4 to 26% of its gap. In r²SCAN a larger supercell with four k-points makes the relaxation energy 58% lower. If the defect's level is nearly degenerate, those four can hide a real Jahn–Teller distortion, and that cell's value may itself be too low. Neither cell's value is known to be right. This capture's own is the first cell's, so it and the distance, Huang–Rhys factor, barrier and emission that go with it can't be trusted. The zero-phonon line doesn't depend on it.", "The supercell's shape and volume were held, and the strain around this K reaches its images, so the formation energies may be too high or too low.", "At a charge of +3, +2 and −3, where it isn't stable, the last carriers may be the band's own, which only so small a cell holds near the defect.", "The chemical potentials rest on energies at 0 K in r²SCAN, by our DFT code, of the elements, the host and any competing phases, each relaxed within its symmetry and searched for lower magnetic states in small cells. Those phases were picked from lists of known and predicted crystals by earlier calculations and learned potentials' estimates, so one may have been missed. Unmeasured cells that seem to be only the host with a little of the guest weren't counted."], "on HSE06": ["Our DFT code then relaxed the perfect cell and eight of the defect's structures in HSE06, on the same lattice. The perfect cell's atoms hardly moved. The valence-band top and the gap of 0.91 eV are HSE06's by our DFT code for the crystal's own cell, whose atoms were relaxed likewise, but on a k-mesh and with its symmetry kept. That narrowed the gap by 0.01 eV.", "A carrier is widely spread in the hybrid. In so small a cell such a hole's exchange with itself and the size correction tend to make its level too deep, and it may really be shallow. The levels beside a charge of +2 aren't settled.", "At each structure's end our DFT code searched for a lower electronic state, with the net spin free. The atoms were held in that search, so it can miss a state that is lower only once they have moved. For the states that count it found none more than 0.03 eV lower.", "With r²SCAN, VASP also relaxed the states that are stable or nearly so in a larger supercell, of 96 atoms whose images lie 13.5 Å apart, and corrected them likewise. That changed their energies by +0.29 eV at +2, +0.41 eV at +1, +0.12 eV at 0, +0.38 eV at −1 and +0.04 eV at −2. In that cell they and the perfect crystal were last relaxed with four k-points in place of one, which by itself changed their energies by up to 0.24 eV, except that a state with a trapped or a widely spread carrier kept one, and takes that change from a state without it. HSE06 wasn't run in that cell, and its energies at those charges are given the same changes. A still larger cell might move a level by up to as much again, either way. Any other charge takes the change of the nearest one that was repeated.", "As the Fermi level rises through the gap, the defect's charge seems to go from +2 to +1, then 0, then −2. (+2/+1) isn't settled, and came out 0.06 eV above the valence-band top and 0.86 eV below the conduction-band bottom. (+1/0) lies 0.19 eV above the valence-band top and 0.72 eV below the conduction-band bottom. (0/−2) lies 0.89 eV above the valence-band top and 0.02 eV below the conduction-band bottom. It takes more than one electron at once (negative U), and there the charge −1 lies 0.12 eV higher.", "Counting from the valence-band top, the study from r²SCAN's energies, in HSE06's gap of 0.92 eV on r²SCAN's structure, has (+1/0) at 0.27 eV.", "At a charge of −2, with one unpaired electron and 46% of the atoms' spin on two Ge, it has 4 Ge at 3.10 to 3.62 Å and 6 Si at 3.10 to 3.32 Å, where Si had 2 Si at 2.36 Å and 2 Ge at 2.39 Å, and lies 1.1 Å off the site, and 2 Si atoms have moved 1.2 to 1.3 Å away from the defect's site. At a charge of 0, with one unpaired electron and 42% of the atoms' spin on one Si, it has 6 Si at 2.99 to 3.46 Å and 4 Ge at 3.15 to 3.64 Å, where Si had 2 Si at 2.36 Å and 2 Ge at 2.39 Å, and lies 1.1 Å off the site, and one Si atom has moved 1.4 Å away from the defect's site. At a charge of +1, with two unpaired electrons and 41% of the atoms' spin on two Si, it has 6 Si at 2.93 to 3.37 Å and 2 Ge at 3.17 Å, where Si had 2 Si at 2.36 Å and 2 Ge at 2.39 Å, and lies 1.1 Å off the site, and 2 Si atoms have moved 1.0 to 1.1 Å away from the defect's site. At a charge of +2, with one unpaired electron and 46% of the atoms' spin on two Si, it has 5 Si at 2.93 to 3.54 Å and 2 Ge at 3.16 Å, where Si had 2 Si at 2.36 Å and 2 Ge at 2.39 Å, and lies 0.7 Å off the site, and 2 Si atoms have moved 0.8 to 1.1 Å away from the defect's site.", "At a charge of −1 it can rearrange, but the best such structure that was found misses being stable by 0.12 eV where it comes nearest: it has 3 Ge at 2.93 to 3.57 Å and 6 Si at 2.94 to 3.44 Å, where Si had 2 Si at 2.36 Å and 2 Ge at 2.39 Å, and lies 1.1 Å off the site, and one Si atom has moved 1.2 Å away from the defect's site.", "The defect's own relaxation in HSE06 gained 0.01 eV at +3, 0.01 eV at +2, 0.01 eV at +1, 0.01 eV at 0, 0.01 eV at −1, 0.01 eV at −2 and 0.01 eV at −3. At a charge of +2 a carrier has a wide orbital, which in so small a cell gains up to 0.13 eV too much by exchange with itself, so it may be bound that much less.", "At a charge of +1 the defect can capture an electron from the conduction-band bottom, which frees 0.72 eV. The atoms then move, by 2.7 amu^½ Å in mass-weighted distance, and give 0.16 eV to phonons. By the forces that set off that motion, the phonons' mean energy is 26 meV. Any error in HSE06's gap passes into these energies. This hybrid's light, as it's calculated here, wasn't checked against measurement. In r²SCAN a larger supercell with four k-points makes the relaxation energy 58% lower. If the defect's level is nearly degenerate, those four can hide a real Jahn–Teller distortion, and that cell's value may itself be too low. Neither cell's value is known to be right. This capture's own is the first cell's, so it and the distance, Huang–Rhys factor, barrier and emission that go with it can't be trusted. The zero-phonon line doesn't depend on it.", "That near the valence-band top, and at so high a charge, (+2/+1) may not lie in the gap at all, given the error of the correction for the cell's size. That near the conduction-band bottom, and at so high a charge, (0/−2) may not lie in the gap at all, given the error of the correction for the cell's size."], "on DD-RSH-CAM": ["Our DFT code then relaxed the perfect cell and eight of the defect's structures in DD-RSH-CAM, on the same lattice. The perfect cell's atoms hardly moved. The valence-band top and the gap of 0.86 eV are DD-RSH-CAM's by our DFT code for the crystal's own cell, whose atoms were relaxed likewise, but on a k-mesh and with its symmetry kept. That narrowed the gap by 0.03 eV. DD-RSH-CAM's share of exact exchange falls from 100% at short range to 8% at long range, which is the inverse of the crystal's electronic permittivity, and is half way between at 0.4 Å.", "A charge of +2 isn't counted, since its last carriers may belong to the host, and stay near the defect only in so small a cell. But it may be a real state of the defect.", "At each structure's end our DFT code searched for a lower electronic state, with the net spin free. The atoms were held in that search, so it can miss a state that is lower only once they have moved. For the states that count it found none more than 0.03 eV lower.", "With r²SCAN, VASP also relaxed the states that are stable or nearly so in a larger supercell, of 96 atoms whose images lie 13.5 Å apart, and corrected them likewise. That changed their energies by +0.29 eV at +2, +0.41 eV at +1, +0.12 eV at 0, +0.38 eV at −1 and +0.04 eV at −2. In that cell they and the perfect crystal were last relaxed with four k-points in place of one, which by itself changed their energies by up to 0.24 eV, except that a state with a trapped or a widely spread carrier kept one, and takes that change from a state without it. DD-RSH-CAM wasn't run in that cell, and its energies at those charges are given the same changes. A still larger cell might move a level by up to as much again, either way. Any other charge takes the change of the nearest one that was repeated.", "As the Fermi level rises through the gap, the defect's charge seems to go from +2 to +1, then 0, then −2. (+2/+1) isn't settled, and came out 0.05 eV above the valence-band top and 0.82 eV below the conduction-band bottom. (+1/0) lies 0.10 eV above the valence-band top and 0.76 eV below the conduction-band bottom. (0/−2) lies 0.86 eV above the valence-band top and 0.01 eV below the conduction-band bottom. It takes more than one electron at once (negative U), and there the charge −1 lies 0.14 eV higher.", "Counting from the valence-band top, the study from r²SCAN's energies, in HSE06's gap of 0.9 eV, has (+1/0) at 0.27 eV. That puts (+1/0) 0.65 eV below HSE06's conduction-band bottom.", "At a charge of −2, with one unpaired electron and 44% of the atoms' spin on two Ge, it has 4 Ge at 3.09 to 3.62 Å and 6 Si at 3.10 to 3.31 Å, where Si had 2 Si at 2.36 Å and 2 Ge at 2.39 Å, and lies 1.1 Å off the site, and 2 Si atoms have moved 1.2 to 1.3 Å away from the defect's site. At a charge of 0, with one unpaired electron and 39% of the atoms' spin on one Si, it has 6 Si at 3.00 to 3.45 Å and 4 Ge at 3.15 to 3.63 Å, where Si had 2 Si at 2.36 Å and 2 Ge at 2.39 Å, and lies 1.1 Å off the site, and one Si atom has moved 1.4 Å away from the defect's site. At a charge of +1, with two unpaired electrons and 38% of the atoms' spin on two Si, it has 6 Si at 2.94 to 3.36 Å and 2 Ge at 3.17 Å, where Si had 2 Si at 2.36 Å and 2 Ge at 2.39 Å, and lies 1.1 Å off the site, and 2 Si atoms have moved 1.0 to 1.1 Å away from the defect's site. At a charge of +2, with one unpaired electron and 44% of the atoms' spin on two Si, it has 6 Si at 2.93 to 3.57 Å and 2 Ge at 3.16 Å, where Si had 2 Si at 2.36 Å and 2 Ge at 2.39 Å, and lies 0.7 Å off the site, and 2 Si atoms have moved 0.8 to 1.1 Å away from the defect's site.", "At a charge of −1 it can rearrange, but the best such structure that was found misses being stable by 0.14 eV where it comes nearest: it has 3 Ge at 2.94 to 3.56 Å and 7 Si at 2.94 to 3.57 Å, where Si had 2 Si at 2.36 Å and 2 Ge at 2.39 Å, and lies 1.1 Å off the site, and one Si atom has moved 1.2 Å away from the defect's site.", "The defect's own relaxation in DD-RSH-CAM gained 0.01 eV at +3, 0.01 eV at +2, 0.01 eV at +1, 0.01 eV at 0, 0.01 eV at −1, 0.01 eV at −2 and 0.01 eV at −3.", "That near the valence-band top, and at so high a charge, (+2/+1) may not lie in the gap at all, given the error of the correction for the cell's size. That near the conduction-band bottom, and at so high a charge, (0/−2) may not lie in the gap at all, given the error of the correction for the cell's size."]}, "run_times": ["HSE06 single point, with a search for lower states, in our DFT code, 2 runs (48 atoms): 65 to 352 s each on 8 vCPUs (AMD EPYC, Intel Xeon).", "HSE06 relaxation, with a search for lower states, in our DFT code, 9 runs (48 atoms): 29 to 561 s each on 8 vCPUs (AMD EPYC, Intel Xeon).", "HSE06 band edges of the host in our DFT code (4 atoms): 4 s on 16 vCPUs (AMD EPYC).", "HSE06 relaxation of the host's own cell in our DFT code (4 atoms): 11 s on 8 vCPUs (Intel Xeon).", "HSE06 band edges of the host in our DFT code (4 atoms): 14 s on 8 vCPUs (Intel Xeon).", "DD-RSH-CAM single point, with a search for lower states, in our DFT code (48 atoms): 68 s on 8 vCPUs (AMD EPYC).", "DD-RSH-CAM relaxation, with a search for lower states, in our DFT code, 9 runs (48 atoms): 33 to 752 s each on 8 vCPUs (AMD EPYC, Intel Xeon).", "DD-RSH-CAM band edges of the host in our DFT code (4 atoms): 4 s on 16 vCPUs (AMD EPYC).", "DD-RSH-CAM relaxation of the host's own cell in our DFT code (4 atoms): 11 s on 8 vCPUs (AMD EPYC).", "DD-RSH-CAM band edges of the host in our DFT code (4 atoms): 12 s on 8 vCPUs (Intel Xeon).", "HSE06 single point of a reference in our DFT code, 2 runs (1 to 2 atoms): 7 to 9 s each on 8 vCPUs (AMD EPYC).", "r²SCAN single point, with a search for lower states, in our DFT code, 3 runs (48 atoms): 25 to 390 s each on 8 vCPUs (AMD EPYC, Intel Xeon).", "r²SCAN single point of a reference in our DFT code, 2 runs (1 to 2 atoms): 2 to 6 s each on 8 vCPUs (AMD EPYC)."]}